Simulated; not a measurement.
{"formula": "NaMn(CO3)2", "space_group": "P-1", "property": "magnetic ordering temperature, exchange couplings and magnons", "method": {"name": "r²SCAN+U (U = 1.7 eV on Mn) fit to collinear orders' energies, with a classical Monte Carlo", "program": "The DFT code and UppASD 6.0.2", "known_error": "On oxides and fluorides with a U it was mostly too low, and came within a quarter of the measured ordering temperature for 7 of 9 in our first test but only 1 of 11 in a second, where it gave 0.1 to 2 times the measured one, and it was far too high for a ferromagnetic iodide."}, "notes": ["The couplings are from the energies of collinear orders, with the relaxed crystal held. 20 runs were made, in cells of up to 40 atoms. The k-meshes have 24 to 60 points.", "The Curie–Weiss temperature is much rougher than an ordering temperature, and can have the wrong sign where couplings compete.", "A coupling's neighbours are the number of such pairs that an atom of its first site has, on average.", "With the same couplings, quantum spins S would have mean-field and Curie–Weiss temperatures (S + 1)/S times as large as these classical ones.", "With a U the couplings and magnons may still be too strong. Classical spins order too low, which can hide that in the temperature.", "The remaining notes are on the crystal's structure and ground state.", "In our tests on oxides, the gap in r²SCAN with a U missed measured ones by 0.5 eV on average, and was about as often too wide as too narrow.", "r²SCAN+U can choose the wrong magnetic order, or give one to a crystal that really has none."], "caution": "Some of these results are doubtful; see the notes after them.", "structure": {"cell": {"a": 4.626, "b": 4.785, "c": 5.907, "alpha": 91.31, "beta": 111.52, "gamma": 118.05}, "sites": [["Na", "1a", 0, 0, 0], ["Mn", "1g", 0, 0.5, 0.5], ["C", "2i", 0.4832, 0.2518, 0.7162], ["O", "2i", 0.223, 0.2888, 0.7173], ["O", "2i", 0.2378, 0.4968, 0.2889], ["O", "2i", 0.4672, 0.9839, 0.7325]], "relaxed_in": "r²SCAN+U (U = 1.7 eV on Mn)", "starting_structure": "a calculated one, made by putting other elements into a structure from the Materials Project or the Crystallography Open Database and relaxing it with the learned potential PET-OMat"}, "values": {"neel_temperature_K": 26, "mean_field_temperature_K": 57, "curie_weiss_temperature_K": -5.9, "model_keeps_the_order": true, "magnon_bandwidth_meV": 11, "fastest_magnon_speed_km_per_s": 3.2, "mean_spins_with_what_they_induce_μB": {"Mn": 4.0}, "chief_couplings": [{"pair": "Mn–Mn", "distance_Å": 4.63, "neighbours": 2, "spins": "parallel", "J_meV": 3.32}, {"pair": "Mn–Mn", "distance_Å": 4.78, "neighbours": 2, "spins": "opposed", "J_meV": -0.94}, {"pair": "Mn–Mn", "distance_Å": 4.85, "neighbours": 2, "spins": "opposed", "J_meV": -3.14}]}, "ground_state": {"method": "r²SCAN+U", "program": "dft", "energy_above_hull_meV_per_atom": 0, "magnetic_order": "antiferromagnetic"}, "notes_on_the_results": {"notes": ["They are fitted to E = −Σ J e·e over pairs of unit vectors, so a positive J favours parallel spins. There are 7 couplings, out to 7.5 Å, which take in those of longer bonds. Of the couplings, 4 are too small to tell from none, and taken as none. The fit misses the energies by 0.03 meV per spin, where those energies span 13 meV per spin.", "All of one atom's couplings add up to: Mn +14.8 meV. In such a sum each counts as positive where it favours this order. In the model, parallel spins lie 8.2 meV per spin above this order, with the structure held.", "In the model this order is stable against every small turn, so no spiral, canting or other order lies lower.", "In one direction its order has next to no stiffness, since its layers or chains are hardly coupled or since couplings cancel, and a lone layer or chain of such spins never quite orders. So the Monte Carlo's figure is only an estimate: the temperature at which the order spreads across the finite sample that was simulated, or across one of its layers. Whether and where the real crystal orders would depend on its anisotropy and on quantum fluctuations, which are left out.", "The magnons are from linear spin-wave theory without anisotropy. The long waves' speed in the slowest direction couldn't be settled."]}, "run_times": {"this_property": ["r²SCAN+U single point, 20 runs (spin-polarised): from 5 s (20 atoms, 50 k-points) to 21 s (40 atoms, 24 k-points) on 16 vCPUs, summing to 4.8 min.", "UppASD, classical Heisenberg Monte Carlo temperature scan with the model's ground state and spin waves (2 spins and 6 couplings per cell, supercells of some thousands of spins): 15 s on 16 vCPUs (Intel Xeon).", "Together these used 80 vCPU-minutes."]}}